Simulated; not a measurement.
{"formula": "FeNi2Pd5", "space_group": "Pbam", "property": "Bader charges", "method": {"name": "r²SCAN, with Bader's analysis of the density", "program": "our DFT code", "known_error": "In our tests on over 100 crystals, our DFT code's and VASP's mean charges of an element differed by 0.01 e in the median, and by about 0.3 e at most, in perchlorates, where our DFT code's match a calculation with all the electrons."}, "notes": ["Sites are numbered by element in the order of the structure's list, and are given only where an element's atoms differ by 0.05 e or more.", "A Bader charge is not an oxidation state: in a salt it's usually smaller, and in an alloy it also counts how the atoms share the space.", "Our own script averages the atoms' charges, and gives any maximum of the density on a bond between two like atoms of a non-metal or metalloid to those atoms.", "Electrons between the atoms, as in an electride, count as an atom's unless the density has a maximum there.", "The remaining notes are on the crystal's structure and ground state.", "r²SCAN puts the magnetic metals Cr, Fe and Co too low in energy beside many of their compounds, so one that has been made can seem unstable, most of all where that element is among its competing phases.", "r²SCAN can give a metal moments that are too large, or that the real one lacks, and can choose the wrong order."], "values": {"mean_charges_e": {"Fe": 0.8, "Ni": 0.25, "Pd": -0.26}, "charges_of_unlike_sites_e": {"Pd1": -0.28, "Pd2": -0.22, "Pd3": -0.29}, "mean_basin_volumes_Å3": {"Fe": 10.3, "Ni": 11.2, "Pd": 15.3}}, "structure": {"cell": {"a": 5.333, "b": 10.682, "c": 3.837}, "sites": [["Fe", "2a", 0, 0, 0], ["Ni", "4h", 0.2369, 0.375, 0.5], ["Pd", "2c", 0, 0.5, 0], ["Pd", "4g", 0.0275, 0.7574, 0], ["Pd", "4h", 0.2292, 0.1183, 0.5]], "relaxed_in": "r²SCAN", "starting_structure": "a calculated one from the Alexandria database"}, "ground_state": {"method": "r²SCAN", "program": "our DFT code", "energy_above_hull_meV_per_atom": 44, "magnetic_order": "ferromagnetic"}, "run_times": {"this_property": ["Our DFT code, r²SCAN single point with Bader charges (16 atoms, 420 k-points, spin-polarised): 65 s on 16 vCPUs (AMD EPYC)."]}}